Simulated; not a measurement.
{"formula": "La3Sn2Ge2", "space_group": "Immm", "property": "Mössbauer parameters", "of": {"nucleus": "119Sn"}, "method": {"name": "r²SCAN", "program": "dft", "known_error": "In our tests its isomer shifts missed 27 measured ones by 0.12 mm/s on average, and its splittings were typically a quarter off, and too large for tin(II)."}, "notes": ["The parameters are for atoms at rest. Velocities are for the γ ray of 23.87 keV. The splitting has the sign of eQVzz, for the excited level's tabulated quadrupole moment Q of −132 mb (Stone, IAEA, INDC(NDS)-0833, 2021).", "The isomer shift is against CaSnO₃ or SnO₂, from the density at the nucleus by a straight line that is fitted to the measured shifts of 27 sites. How well it ranks similar crystals hasn't been tested.", "Spin–orbit coupling is left out, which can move the gradients at and beside Sn. In our tests it moved some heavy elements' by next to nothing, and Bi's in Bi₂Se₃ by over half."], "values": {"sites": {"Sn": {"isomer_shift_mm_per_s": 2.05, "quadrupole_splitting_mm_per_s": 1.58, "Vzz_1e21_V_per_m2": -18.8, "asymmetry": 0.32, "Vzz_axis": "along b"}}}, "structure": {"cell": {"a": 4.414, "b": 4.676, "c": 19.414}, "sites": [["La", "2a", 0, 0, 0], ["La", "4j", 0.5, 0, 0.1769], ["Sn", "4j", 0.5, 0, 0.3482], ["Ge", "4i", 0, 0, 0.4369]], "relaxed_in": "r²SCAN", "starting_structure": "a calculated one from the Alexandria database"}, "ground_state": {"method": "r²SCAN", "program": "dft", "energy_above_hull_meV_per_atom": 78, "magnetic_order": "none"}, "notes_on_the_results": {"notes": ["By Löwdin's projections, Sn's valence shell holds 1.36 s and 2.81 p electrons, of which the p orbital along the axis of Vzz holds 1.10 electrons, and the two across it 0.86 each on average. These counts move charge from anions to cations, so they compare only between sites with like neighbours, and to about 0.03 electron. In our tests such counts followed large changes of a gradient, but not always those of about 10%. In a few test crystals an s electron was worth about +3.6 mm/s of shift, and a p electron −0.4."]}, "run_times": {"this_property": ["r²SCAN single point with electric field gradients, 2 runs (7 atoms): 19 s (1,125 k-points) and 46 s (2,160 k-points) on 16 vCPUs (Intel Xeon).", "r²SCAN single point (7 atoms, 512 k-points): 45 s on 4 vCPUs (Intel Xeon).", "Together these used 20 vCPU-minutes."]}}